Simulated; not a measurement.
{"formula": "C16H12FeN8", "space_group": "C2/c", "property": "refractive index and optical absorption", "method": {"name": "r²SCAN+rVV10 by independent particles, moved to HSE06's gap, without excitons, local fields, phonons or spin–orbit coupling", "program": "dft"}, "notes": ["Local fields would lower the index and the absorption most for light polarised perpendicular to its chains.", "The onsets share the error of HSE06's gap. In our tests on eight compounds of Cr, Fe, Co or Ni without moments, HSE06's gap was always wider than the measured one, by 0.5 to 2.3 eV, about as much as it lay above plain r²SCAN's.", "Coordinates of k are in the reciprocal axes of the conventional cell.", "The remaining notes are on the crystal's structure and ground state.", "The gap in r²SCAN+rVV10 is typically 20 to 30% too narrow, by our tests."], "caution": "Some of these results are doubtful; see the notes after them.", "values": {"refractive_index_at_long_wavelengths": 1.85, "electronic_permittivity": 3.42, "refractive_index_at_589_nm": 1.94, "refractive_index_at_589_nm_by_polarisation": {"at 47° from a": 1.73, "along b": 1.95, "at 40° from c": 2.11}, "birefringence_at_long_wavelengths": 0.314, "birefringence_at_589_nm": 0.381, "abbe_number": null, "onset_of_direct_absorption_at_1_per_μm_eV": 2.76, "onset_above_band_gap_eV": 0.02, "onset_of_direct_absorption_at_10_per_μm_eV": 3.14, "direct_absorption_at_589_nm_per_μm": 0, "efficiency_of_an_ideal_solar_cell_0.5_μm_thick_by_direct_absorption_percent": 7.6}, "structure": {"cell": {"a": 7.905, "b": 15.961, "c": 12.684, "beta": 97.89}, "sites": [["Fe", "4e", 0, 0.1052, 0.25], ["C", "8f", 0.024, 0.2544, 0.5767], ["C", "8f", 0.0754, 0.2744, 0.2232], ["C", "8f", 0.1337, 0.2414, 0.8729], ["C", "8f", 0.1552, 0.346, 0.1912], ["C", "8f", 0.1986, 0.1617, 0.8566], ["C", "8f", 0.2227, 0.3098, 0.8407], ["C", "8f", 0.196, 0.0209, 0.6313], ["C", "8f", 0.1962, 0.0826, 0.473], ["N", "8f", 0.1352, 0.1968, 0.2054], ["N", "8f", 0.1388, 0.0204, 0.1936], ["N", "8f", 0.2274, 0.4328, 0.4317], ["N", "8f", 0.1375, 0.1006, 0.3867], ["H", "8f", 0.0102, 0.227, 0.497], ["H", "8f", 0.0527, 0.3207, 0.5705], ["H", "8f", 0.1025, 0.4071, 0.2032], ["H", "8f", 0.1343, 0.106, 0.88], ["H", "8f", 0.134, 0.2239, 0.6229], ["H", "8f", 0.1788, 0.3729, 0.8522]], "relaxed_in": "r²SCAN+rVV10", "starting_structure": "a measured one from the Crystallography Open Database"}, "ground_state": {"method": "r²SCAN+rVV10", "program": "dft", "energy_above_hull_meV_per_atom": 224, "magnetic_order": "none"}, "notes_on_the_results": {"notes": ["The shift to HSE06's gap, of 1.22 eV, is probably set by d or f levels. It would then be false for the other transitions, and this spectrum far from the real one.", "Every transition is moved up by 1.22 eV, which makes the least direct gap 2.73 eV, as in HSE06. That is also its band gap.", "The transition across r²SCAN+rVV10's least direct gap, at a point near k = (0.45, 0.03, −0.32), is forbidden or nearly so: its Kane energy 2|p|²/m is under 0.01 eV. The first transition at that point whose mean Kane energy is 1 eV or more lies 1.57 eV higher.", "Some polarisation reaches 1 per μm at 2.74 eV, and at 3.74 eV all of them do, a spread of 1.00 eV. The first polarisation lies along b and the last at 32° from c, 90° apart.", "Up to 10 eV, the mean ε₂, smoothed by 0.1 eV, has 7 peaks, of which the lowest in energy and the most prominent are 1.1 at 3.2 eV, 2.7 at 4.5 eV, 3.8 at 5.7 eV and 3.0 at 8.2 eV.", "The mean index rises by 0.0974 from 656 to 486 nm, for an Abbe number of 9.6, which doesn't count, since the crystal absorbs at or near those wavelengths.", "Sunlight (AM1.5G) offers 3.7 mA/cm² above the band gap of 2.73 eV, of which a film 500 nm thick on a mirror, with no reflection at its front, absorbs 3.4. With only the radiative loss of a perfect absorber with that gap, a film's efficiency would be 7.6%.", "If this gap lies between the filled and the empty d levels of Fe, HSE06 may overstate it, since in pyrite it sets such levels over 1 eV farther apart than GW does (Zhang and Jiang, 2021, Front. Chem. 9, 747972). The onsets would then be too high, and the index too low.", "The remaining notes are on the crystal's structure and ground state.", "The crystal's relaxation moved far from the starting structure.", "Its volume ends 5% smaller and its cell's c ends 7% shorter than in the measured structure from which it began. The calculation leaves out thermal and zero-point expansion.", "An atom of Fe has a shortest bond of 1.92 Å, against 2.13 in the starting structure. So it may have ended in a lower spin state than the real crystal's, and then the structure, moments and gap aren't the real one's."], "on_the_method": {"known_error": "In our test on pyrite, in which so large a shift was set by d levels, this method put the edge of absorption over 1 eV too high."}}, "run_times": {"this_property": ["HSE06 single point with band energies (74 atoms, 12 k-points, bands at 6 k-points): 43 s on 32 vCPUs (AMD EPYC).", "r²SCAN+rVV10 single point with independent-particle optics (74 atoms, 24 k-points, 12-point k-mesh for the optics, 328 bands, k·p interpolation between the k-points): 56 s on 16 vCPUs (AMD EPYC).", "r²SCAN+rVV10 single point with independent-particle optics (74 atoms, 24 k-points, 1 k-point for the optics, 107 empty bands): 68 s on 16 vCPUs (AMD EPYC).", "Together these used 56 vCPU-minutes."]}}